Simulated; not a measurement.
{"formula": "VCo4Ge2", "space_group": "R-3m", "property": "relaxed structure and formation energy", "method": {"name": "r²SCAN", "program": "dft", "known_error": "On magnetic metals in our tests, it missed measured formation enthalpies by 0.08 eV per atom and volumes by 2% on average. Its competing phases and elements may have used any of our builds. Put on one zero, their energies agreed within 0.13 meV per atom in nine of ten, but about one magnetic run in fifty ended in another state."}, "notes": ["A learned potential took the relaxation's first steps, and DFT finished it. No distortion of lower symmetry was looked for, except any that an order of spins or orbitals brings, so the crystal may be unstable against one.", "The hull is built from a list of measured and predicted phases of these elements, in the same method. Most of those were relaxed by a learned potential and then loosely by DFT, which in a few left the potential's cell as it was.", "In our tests the cohesive energies of 22 transition metals missed by 0.4 eV per atom on average, and a compound carries its elements' errors in proportion.", "The states at the Fermi level are averaged over about 0.1 eV.", "A label such as Co1 counts that element's sites, in the structure's order.", "The formation energy is relative to bcc V, ferromagnetic fcc Co (lower in r²SCAN than its usual form) and diamond Ge.", "Our list of phases has no other structure of this formula, so none was compared.", "r²SCAN puts the magnetic metals Cr, Fe and Co too low in energy beside many of their compounds, so one that has been made can seem unstable, most of all where that element is among its competing phases. In our tests, the formation energies of CoSb, Co₂P, Zr₂Co, HfCo₂, FeGe, FeSi and Cr₃Si lay about 0.1 to 0.2 eV per atom above measured ones, but those of Pt's alloys with Cr or Fe (CrPt₃, FePt, FePt₃ and Fe₃Pt) lay about as far below.", "r²SCAN can give a metal moments that are too large, or that the real one lacks, and can choose the wrong order."], "caution": "Some of these results are doubtful; see the notes after them.", "structure": {"cell": {"a": 3.953, "c": 19.358}, "sites": [["V", "3a", 0, 0, 0], ["Co", "6c", 0, 0, 0.1233], ["Co", "6c", 0, 0, 0.3726], ["Ge", "6c", 0, 0, 0.2448]], "relaxed_in": "r²SCAN", "before_relaxation": {"source": "a calculated one from the Alexandria database", "space_group": "R-3m", "cell": {"a": 3.973, "c": 19.354}, "sites": [["V", "3a", 0, 0, 0], ["Co", "6c", 0, 0, 0.1234], ["Co", "6c", 0, 0, 0.3729], ["Ge", "6c", 0, 0, 0.2455]]}}, "values": {"formation_energy_eV_per_atom": -0.048, "energy_above_hull_meV_per_atom": 143, "cohesive_energy_eV_per_atom": 4.52, "band_gap_eV": 0.0, "states_at_fermi_level_per_eV_per_atom": 0.5, "unenhanced_sommerfeld_coefficient_mJ_per_K2_per_mol_of_atoms": 1.17, "density_g_per_cm3": 8.21, "volume_Å3_per_atom": 12.47, "magnetic_order": "antiferromagnetic", "kind_of_order_is_decided_in_this_method": true, "net_moment_μB_per_formula_unit": 0.0, "dimensions_of_bonding": 3, "is_polar": false, "nearest_neighbours_Å": {"Co–Ge": 2.35, "V–Co": 2.39}, "neighbours": {"V": "8 Co (2 at 2.39 and 6 at 2.41 Å) and 6 Ge at 2.85 Å", "Co1": "4 Ge (1 at 2.35 and 3 at 2.38 Å), 1 V at 2.39 Å and 6 Co (3 at 2.80 and 3 at 2.83 Å)", "Co2": "3 V at 2.41 Å, 4 Ge at 2.47 Å and 6 Co (3 at 2.74 and 3 at 2.80 Å)", "Ge": "8 Co (1 at 2.35, 3 at 2.38 and 4 at 2.47 Å) and 3 V at 2.85 Å"}, "shortest_distances_of_other_pairs_Å": {"Ge–Ge": 3.79, "V–V": 3.95}, "lowest_mixture_of_other_formulas": [{"formula": "VCoGe", "space_group": "F-43m", "share_of_atoms": 0.429, "formation_energy_eV_per_atom": -0.375, "structure_is_from": "Alexandria"}, {"formula": "CoGe", "space_group": "Pnma", "share_of_atoms": 0.286, "formation_energy_eV_per_atom": -0.104, "structure_is_by_analogy": true}, {"formula": "Co", "share_of_atoms": 0.286}], "energy_above_that_mixture_meV_per_atom": 143}, "notes_on_the_results": {"notes": ["In its magnetic order, a distortion strains the crystal by up to 2.7% and shifts atoms by up to 0.03 Å, which is averaged out in the structure that is given."]}, "run_times": {"relaxation_and_ground_state": ["The learned potential PET-OMat, first guess at the structure, which DFT may not use (7 atoms): 8 s on 4 vCPUs (AMD EPYC).", "r²SCAN single point, 8 runs: from 9 s (7 atoms, 392 k-points, light settings) to 31 s (14 atoms, 196 k-points, spin-polarised, light settings) on 4 vCPUs, summing to 2.5 min.", "r²SCAN single point, 9 runs (spin-polarised): from 10 s (14 atoms, 196 k-points, light settings) to 85 s (28 atoms, 128 k-points, light settings) on 16 vCPUs, summing to 4.0 min.", "r²SCAN relaxation, 4 runs (spin-polarised): from 10 s (7 atoms, 500 k-points, 6 steps) to 1.8 min (14 atoms, 240 k-points, 7 steps) on 16 vCPUs, summing to 2.9 min.", "r²SCAN single point with band energies (14 atoms, 504 k-points, bands at 354 k-points, spin-polarised): 86 s on 16 vCPUs (Intel Xeon).", "Together these used 2.4 vCPU-hours."]}}